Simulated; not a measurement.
{"formula": "AuAsO4", "space_group": "C2/c", "property": "dielectric response", "method": {"name": "r²SCAN perturbation theory, at 0 K", "program": "dft", "known_error": "In our tests against measurements, in r²SCAN, electronic permittivities under 5, in transition metals' compounds, were typically 10% off (4 crystals), and static ones under 20 were 4% off (85, mostly measured at room temperature)."}, "notes": ["The indices and the reflectance, at normal incidence, hold well below the gap and above the vibrations, and the polarisability is by Clausius and Mossotti's relation. A single permittivity is a mean over directions, and the single index and the reflectance follow from the mean electronic permittivity. The principal indices are listed lowest first, and the birefringence is their spread.", "Tensors have x along a and y in the plane of a and b, and a Born tensor is that of the atom at its site's listed position, with a row for each direction of the field. An element's sites are numbered in the structure's order.", "The listed frequencies are harmonic, at Γ and transverse, with each degenerate set given once. Stability away from Γ wasn't calculated.", "The values leave out spin–orbit coupling.", "The remaining notes are on the crystal's structure and ground state.", "In our tests on compounds of Rh, Ir, Pd, Pt or Au with oxygen or a halogen, the gap in r²SCAN was typically 30 to 50% narrower than HSE06's, which may itself be too wide."], "values": {"static_permittivity": 5.94, "electronic_permittivity": 3.97, "ionic_permittivity": 1.97, "refractive_index": 1.99, "principal_refractive_indices": [1.84, 2.006, 2.123], "birefringence": 0.283, "reflectance_below_the_gap": 0.11, "electronic_polarisability_Å3_per_formula_unit": 10.9, "static_permittivity_tensor": [[6.32, 0, -0.51], [0, 5.09, 0], [-0.51, 0, 6.42]], "electronic_permittivity_tensor": [[4.22, 0, -0.24], [0, 3.39, 0], [-0.24, 0, 4.31]], "born_charges_e": [{"site": "Au", "mean": 2.35, "tensor": [[2.87, 0.85, 0.3], [1.24, 1.48, 0.78], [-0.68, 0.68, 2.7]]}, {"site": "As", "mean": 4.12, "tensor": [[4.24, 0, -1.9], [0, 3.78, 0], [1.57, 0, 4.35]]}, {"site": "O1", "mean": -1.63, "tensor": [[-2.01, -0.58, 1.14], [-0.5, -1.14, 0.67], [0.57, 0.54, -1.74]]}, {"site": "O2", "mean": -1.6, "tensor": [[-1.54, -0.72, -0.34], [-0.81, -1.48, -0.78], [-1.01, -0.94, -1.78]]}], "infrared_active_frequencies_cm-1": [85, 102, 130, 210, 218, 231, 263, 276, 293, 294, 512, 545, 582, 585, 757, 759, 793, 814], "permittivity_that_each_adds": [0.12, 0.04, 0.02, 0.11, 0.02, 0.07, 0.05, 0.0, 0.1, 0.18, 0.03, 0.16, 0.0, 0.24, 0.33, 0.21, 0.26, 0.01], "other_optical_frequencies_cm-1": [117, 120, 176, 213, 236, 279, 318, 447, 529, 530, 531, 798, 821, 826, 864], "highest_polar_longitudinal_frequency_cm-1": 877}, "structure": {"cell": {"a": 8.031, "b": 5.879, "c": 7.849, "beta": 96.33}, "sites": [["Au", "4c", 0.25, 0.25, 0], ["As", "4e", 0, 0.0658, 0.25], ["O", "8f", 0.0212, 0.2291, 0.0743], ["O", "8f", 0.1808, 0.0861, 0.7826]], "relaxed_in": "r²SCAN", "starting_structure": "a calculated one from the Materials Project"}, "ground_state": {"method": "r²SCAN", "program": "dft", "energy_above_hull_meV_per_atom": 0, "magnetic_order": "none"}, "notes_on_the_results": {"notes": ["Of the 1.97 that the ions add to the mean permittivity, 0.33 comes from the vibration at 757 cm⁻¹ (kinetic energy 85% O and 15% As), 0.26 from that at 793 cm⁻¹ (86% O and 13% As) and 0.24 from that at 585 cm⁻¹ (81% O). The lowest vibration that adds 0.1 or more is at 85 cm⁻¹ (82% Au and 14% O), and adds 0.12. The polar vibrations' mean frequency, weighted by what each adds and taken over inverse squares, is 244 cm⁻¹.", "The lowest optical vibration's kinetic energy is 82% Au and 14% O, and the highest one's 85% O and 15% As.", "The structure's symmetry forbids piezoelectricity."]}, "run_times": {"this_property": ["r²SCAN DFPT Γ-point phonons, permittivity and Born charges with their ground state (12 atoms, 96 k-points, further k-points of its own for the field's response): 31 s on 16 vCPUs (AMD EPYC)."]}}